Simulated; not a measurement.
{"material": "amorphous Ge₄₅Se₅₅", "nominal_atomic_percent": {"Ge": 45.0, "Se": 55.0}, "how_its_cells_were_made": "A learned potential (a NEP) cooled 6 melts of about 100 atoms (starting temperature 1200 K) at 0.7 K/ps, under 0.3 GPa, and another, PET-MAD, annealed them. VASP, in r²SCAN+rVV10 without spin, then relaxed each glass's atoms and volume at 0 K. The melts were cooled under a load, which was chosen to bring six trial glasses near their measured densities. So fast a quench leaves more disorder than a real glass has, and the composition may really crystallise or unmix.", "cell": "Number 2 of 6. One cell's values scatter about the glass's.", "atoms_in_the_cell": {"Ge": 45, "Se": 55}, "structure": {"method": "A learned potential's quench, last relaxed in r²SCAN+rVV10 by our DFT code.", "cubic_cell_side_angstrom": 14.051, "positions_angstrom": {"Ge": [[12.08, 6.24, 11.6], [1.97, 12.86, 4.8], [0.18, 0.36, 1.2], [3.88, 1.07, 9.4], [10.63, 5.5, 0.55], [7.19, 2.7, 3.96], [13.54, 7.18, 8.37], [7.02, 11.14, 5.07], [5.86, 2.7, 1.14], [4.2, 13.15, 7.8], [7.06, 5.5, 7.03], [3.52, 6.82, 7.15], [0.23, 9.6, 5.39], [5.36, 7.71, 13.99], [6.34, 3.18, 6.25], [10.24, 13.77, 8.82], [0.54, 6.31, 11.76], [10.35, 4.59, 4.12], [8.28, 8.79, 2.77], [2.81, 4.99, 0.64], [3.11, 12.18, 1.42], [7.47, 1.92, 9.57], [11.42, 3.36, 7.43], [0.67, 11.77, 12.28], [7.15, 8.29, 11.59], [9.15, 9.76, 8.55], [11.05, 13.49, 0.39], [5.57, 3.47, 12.09], [13.23, 0.45, 6.99], [6.9, 7.29, 9.22], [3.4, 9.46, 6.24], [12.59, 12.85, 11.76], [7.01, 11.44, 10.21], [12.97, 9.35, 0.08], [2.05, 8.21, 12.51], [12.75, 3.82, 3.83], [8.64, 12.2, 2.45], [2.63, 9.29, 2.12], [3.06, 4.24, 7.2], [2.78, 12.74, 11.5], [10.77, 10.55, 4.91], [0.64, 3.65, 7.07], [13.17, 4.98, 0.91], [10.35, 4.19, 9.64], [4.04, 5.1, 3.89]], "Se": [[8.7, 9.13, 5.28], [4.72, 7.87, 2.2], [1.25, 9.9, 7.47], [13.49, 5.62, 6.45], [5.36, 9.63, 12.6], [1.99, 14.04, 6.86], [3.65, 11.56, 9.66], [4.06, 2.9, 5.37], [8.91, 9.96, 11.15], [8.51, 12.24, 8.18], [12.2, 13.54, 2.41], [2.03, 0.85, 10.92], [2.01, 8.26, 4.38], [3.86, 2.64, 13.96], [6.64, 9.69, 8.36], [7.52, 3.02, 13.6], [11.0, 6.61, 9.47], [0.05, 2.24, 5.12], [12.47, 2.76, 1.68], [5.44, 6.57, 5.44], [11.34, 3.98, 11.83], [11.14, 11.5, 13.1], [4.09, 3.44, 9.2], [6.66, 10.9, 2.44], [7.62, 7.08, 13.66], [5.8, 0.99, 11.03], [14.02, 11.66, 4.27], [7.85, 4.24, 9.94], [13.83, 9.61, 11.73], [10.42, 6.55, 2.77], [1.03, 5.62, 9.54], [6.03, 0.97, 2.74], [4.54, 6.8, 9.38], [12.27, 12.64, 9.38], [4.22, 12.86, 13.37], [13.52, 2.31, 8.71], [0.82, 4.29, 13.18], [2.09, 0.3, 2.9], [11.06, 7.66, 13.29], [0.71, 11.78, 0.61], [8.59, 13.06, 4.62], [1.09, 7.76, 0.75], [9.46, 5.29, 6.2], [12.09, 0.88, 12.81], [6.24, 4.61, 2.64], [8.74, 13.83, 0.73], [12.22, 8.51, 5.18], [9.41, 2.61, 3.15], [9.46, 1.04, 10.6], [3.97, 6.15, 12.81], [6.98, 1.17, 7.36], [10.56, 1.04, 6.86], [3.88, 11.55, 4.76], [10.27, 10.41, 2.28], [0.19, 5.48, 3.03]]}}, "density": {"method": "The volume that VASP's r²SCAN+rVV10 gave after the learned potential's quench.", "known_error": "It was about 4% under the measured density in 32 chalcogenide glasses and films.", "g_per_cm3": 4.56}, "thermal_conductivity": {"method": "Calculated by the harmonic theory of Allen and Feldman, in r²SCAN+rVV10 without spin, by our plane-wave PAW DFT code. That relaxed the cell's atoms again at its volume, to 0.003 eV/Å, and found its force constants by perturbation theory, at 300 eV and Γ. They were interpolated to 4×4×4 wavevectors, with the long-ranged forces of the Born charges. A mode's diffusivity sums its couplings to the others by the heat flux, and we gave that sum's delta function a Gaussian's standard deviation of 0.41 meV, which is four spacings of the lower half of the modes. The modes have Bose–Einstein statistics, and the structure is frozen at every temperature. Anharmonicity, the long free paths of sound waves, any electrons' heat and a film's interfaces are left out.", "known_error": "It usually reads low, and it failed its check on changes. For about 35 chalcogenide glasses and films at room temperature, it gave a median of about 0.75 of the measured value, and 0.6 to 1.15 for eight in ten. Most bulk selenides read about 0.7, as did Ge₂Sb₂Te₅, the best-measured film, while one laboratory's films and two Te-rich glasses mostly read high. It followed the changes among bulk Ge–Ga–Se glasses, but among like tellurides it did worse than assuming none. Other temperatures are unchecked, and many such glasses soften or crystallise below 600 K.", "at_300_k_w_per_m_k": 0.185, "along_x_y_and_z_at_300_k_w_per_m_k": [0.196, 0.156, 0.203], "by_temperature_w_per_m_k": {"100 K": 0.163, "150 K": 0.175, "200 K": 0.181, "250 K": 0.183, "300 K": 0.185, "400 K": 0.187, "500 K": 0.187, "600 K": 0.188}}, "dielectric_response": {"method": "Perturbation theory in r²SCAN+rVV10 by our DFT code, on one shifted k-point, with the ions' part from the harmonic modes at Γ. One soft mode can dominate that part in a cell.", "known_error": "These weren't checked against measurements, and defect levels in a quenched cell's gap can inflate them. In 99 chalcogenide cells the electronic constant was a median 6% above that of a method in VASP, and the static one 9%. In this cell, the program warned that the k-points may be too few for this response.", "electronic_dielectric_constant": 9.11, "static_dielectric_constant": 16.5, "mean_born_charges_e": {"Ge": 2.2, "Se": -1.8}}, "run_times": ["r²SCAN+rVV10 relaxation, perturbation theory with a field and Allen–Feldman sums in our DFT code (100 atoms): 908 s on 16 vCPUs (AMD EPYC)."]}